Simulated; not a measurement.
{"formula": "CoFe2V3(PO4)6", "space_group": "P1", "property": "Bader charges", "method": {"name": "r²SCAN+U (U = 2.3 eV on Co, 2.5 eV on Fe and 1 eV on V), with Bader's analysis of the density", "program": "our DFT code", "known_error": "In our tests on over 100 crystals, our DFT code's and VASP's mean charges of an element differed by 0.01 e in the median, and by about 0.3 e at most, in perchlorates, where our DFT code's match a calculation with all the electrons."}, "notes": ["Sites are numbered by element in the order of the structure's list, and are given only where an element's atoms differ by 0.05 e or more.", "A Bader charge is not an oxidation state: in a salt it's usually smaller, and in an alloy it also counts how the atoms share the space.", "Our own script averages the atoms' charges, and gives any maximum of the density on a bond between two like atoms of a non-metal or metalloid to those atoms.", "The remaining notes are on the crystal's structure and ground state.", "In our tests on oxides, the gap in r²SCAN with a U missed measured ones by 0.5 eV on average, and was about as often too wide as too narrow.", "r²SCAN+U can choose the wrong magnetic order, or give one to a crystal that really has none.", "With a U, an order of the d orbitals can distort a crystal far more than it really does."], "caution": "The crystal's structure or ground state is in some doubt; see the notes after the results.", "values": {"mean_charges_e": {"Co": 1.53, "Fe": 1.59, "V": 2.32, "P": 3.9, "O": -1.46}, "charges_of_unlike_sites_e": {"O1": -1.52, "O2": -1.48, "O3": -1.52, "O4": -1.41, "O5": -1.52, "O6": -1.46, "O7": -1.47, "O8": -1.41, "O9": -1.42, "O10": -1.46, "O11": -1.46, "O12": -1.42, "O13": -1.42, "O14": -1.47, "O15": -1.47, "O16": -1.42, "O17": -1.42, "O18": -1.52, "O19": -1.46, "O20": -1.52, "O21": -1.42, "O22": -1.52, "O23": -1.45, "O24": -1.38}, "mean_basin_volumes_Å3": {"Co": 8.7, "Fe": 10.9, "V": 6.9, "P": 2.8, "O": 14.9}}, "structure": {"cell": {"a": 8.349, "b": 8.442, "c": 8.45, "alpha": 60.78, "beta": 61.08, "gamma": 61.18}, "sites": [["Co", "1a", 0, 0, 0], ["Fe", "1a", 0.3594, 0.3621, 0.3608], ["Fe", "1a", 0.8595, 0.8627, 0.8613], ["V", "1a", 0.2135, 0.2146, 0.2159], ["V", "1a", 0.5016, 0.5054, 0.5045], ["V", "1a", 0.7163, 0.7176, 0.7175], ["P", "1a", 0.105, 0.4029, 0.8163], ["P", "1a", 0.3182, 0.9012, 0.6053], ["P", "1a", 0.4017, 0.8167, 0.107], ["P", "1a", 0.6036, 0.321, 0.902], ["P", "1a", 0.8115, 0.1087, 0.4021], ["P", "1a", 0.9012, 0.6061, 0.3222], ["O", "1a", 0.0498, 0.2482, 0.84], ["O", "1a", 0.1006, 0.4458, 0.306], ["O", "1a", 0.1246, 0.9004, 0.7624], ["O", "1a", 0.1658, 0.363, 0.9821], ["O", "1a", 0.247, 0.8375, 0.0519], ["O", "1a", 0.2673, 0.4375, 0.6183], ["O", "1a", 0.3033, 0.0981, 0.4432], ["O", "1a", 0.3585, 0.9837, 0.1669], ["O", "1a", 0.3775, 0.7478, 0.5229], ["O", "1a", 0.4332, 0.6208, 0.2713], ["O", "1a", 0.4418, 0.3022, 0.1002], ["O", "1a", 0.4786, 0.8637, 0.6725], ["O", "1a", 0.52, 0.3783, 0.7485], ["O", "1a", 0.6, 0.8074, 0.9432], ["O", "1a", 0.613, 0.2706, 0.4344], ["O", "1a", 0.6669, 0.4835, 0.8645], ["O", "1a", 0.7479, 0.5197, 0.3803], ["O", "1a", 0.7622, 0.1306, 0.9027], ["O", "1a", 0.8037, 0.9435, 0.5977], ["O", "1a", 0.8378, 0.0566, 0.2455], ["O", "1a", 0.8611, 0.6705, 0.4834], ["O", "1a", 0.8977, 0.7655, 0.1324], ["O", "1a", 0.9411, 0.6002, 0.8038], ["O", "1a", 0.9794, 0.1713, 0.3611]], "relaxed_in": "r²SCAN+U (U = 2.3 eV on Co, 2.5 eV on Fe and 1 eV on V)", "starting_structure": "a calculated one from the Materials Project"}, "ground_state": {"method": "r²SCAN+U", "program": "our DFT code", "energy_above_hull_meV_per_atom": 41, "magnetic_order": "ferrimagnetic", "kind_of_order_is_decided_in_this_method": false}, "notes_on_the_results": {"notes": ["The remaining notes are on the crystal's structure and ground state.", "The crystal's relaxation began in space group R3 with 36 atoms in the primitive cell, and didn't keep that symmetry.", "The magnetic order is undecided, since the lowest states are too close to rank with confidence.", "The gap depends on the order: in r²SCAN+U and on the same k-points, another state, with opposed spins and no net moment, has a gap that is 0.14 eV narrower."]}, "run_times": {"this_property": ["Our DFT code, r²SCAN+U single point with Bader charges (36 atoms, 144 k-points, spin-polarised): 6.0 min on 16 vCPUs (AMD EPYC)."]}}